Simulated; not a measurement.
{"formula": "Pd2PtAg2", "space_group": "R-3m", "property": "magnetic ground state among collinear orders", "method": {"name": "r²SCAN", "program": "dft", "known_error": "On metals with no moment on V to Ni or in an f shell in our tests, it told rightly whether a magnet has a net moment or is an antiferromagnet in 4 of 7, gave moments to 7 of 18 that have no magnetic order, and made weak magnets' moments several times too large. Its competing phases and elements may have used any of our builds. Put on one zero, their energies agreed within 0.13 meV per atom in nine of ten, but about one magnetic run in fifty ended in another state."}, "notes": ["The moments are spins alone, and a site's is that within a sphere whose radius is about 0.4 of its atom's shortest bond.", "The values with spin–orbit coupling rest on a further run, with no atom moved and the spins started along c. All the others leave it out."], "caution": "Some of these results are doubtful; see the notes after them.", "structure": {"cell": {"a": 2.802, "c": 34.822}, "sites": [["Pd", "6c", 0, 0, 0.3987], ["Pt", "3a", 0, 0, 0], ["Ag", "6c", 0, 0, 0.2015]], "relaxed_in": "r²SCAN", "starting_structure": "a calculated one from the Alexandria database"}, "values": {"magnetic_order": "ferromagnetic", "kind_of_order_is_decided_in_this_method": false, "net_moment_μB_per_formula_unit": 0.7, "magnetisation_T": 0.1, "site_moments_μB": {"Pd": 0.23, "Pt": 0.28}, "spin_polarisation_at_fermi_level_percent": -26, "with_spin_orbit": {"sizes_of_spin_moments_μB": {"Pd": 0.15, "Pt": 0.19}, "net_spin_moment_μB_per_formula_unit": 0.47}, "without_it_on_the_same_k_points": {"sizes_of_spin_moments_μB": {"Pd": 0.24, "Pt": 0.32}, "net_spin_moment_μB_per_formula_unit": 0.76}, "list_of_orders": [{"order": "parallel spins", "energy_meV_per_magnetic_atom": 0}, {"order": "spins opposed in all of the Pd–Pd pairs at 7.07 Å", "energy_meV_per_magnetic_atom": 0.3}, {"order": "no moments", "energy_meV_per_magnetic_atom": 4.2}]}, "ground_state": {"method": "r²SCAN", "program": "dft", "energy_above_hull_meV_per_atom": 41}, "notes_on_the_results": {"notes": ["By their coarse meshes of k-points, the list's energies can be several meV off.", "The polarisation is averaged over about 0.1 eV, and is negative since it favours the minority spin.", "The magnetic order is undecided, since the lowest states are too close to rank with confidence. One of them has opposed spins and no net moment, and the values are for another. DFT often gives a metal weak moments that the real one lacks, so this one's may not be real.", "This is the lowest state found from ten collinear starts. The list's distances and energies, per Pd or Pt atom, are from rougher runs with fewer k-points, on the structure relaxed from parallel spins. With the two compared states relaxed and with the full k-points, the best other state lies 0.2 meV per Pd or Pt atom higher.", "Spin–orbit coupling takes the ground state's density of states at the Fermi level from 0.74 to 0.91 per eV per atom. So large a change may come from a sharp peak, and is then unreliable."]}}